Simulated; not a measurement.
{"film": "amorphous Ga₂O₃", "guest": "Ti", "charge": "+4", "method": "Plane-wave PAW DFT in our DFT code, at Γ, in fixed periodic cells with one added atom of the guest. Many starts were proposed by a learned potential, and r²SCAN found every structure here, with a cutoff of 330 eV, coarse grids and a held total spin. Energies are single points at those structures, with a free spin and the program's search for lower electronic states, in r²SCAN, r²SCAN+rVV10 and PBEsol at 570 eV, and in HSE06 and DD-PBE0 at 510 eV. (The cutoffs are smooth, and the program's warnings quote their upper ends, 10% higher.) Another method may prefer another site, spin or path than r²SCAN's. DD-PBE0 is PBE0 with 1/ε∞ of exact exchange, here 0.29. A full shell with a wide gap was tested for a magnetic state only in r²SCAN. There is no spin–orbit coupling, and no thermal or zero-point term. A cell's highest filled and lowest empty Kohn–Sham levels are given where they lie at the guest, shifted for its images, which can put them outside the gap.", "cells": "The film is modelled by 6 periodic cells, with no surface, which were chosen from 8 for a low energy and a wide gap. First the learned potential PET-MAD-S 1.6 quenched them from the melt at a median rate of about 50 K/ps, with springs to keep hot anions from pairing. r²SCAN, in an earlier build of our DFT code, then aged each by keeping whichever of over 100 local disturbances lowered it, and r²SCAN+rVV10 relaxed it to zero stress. This record uses 2 of them.", "check_against_measurements": "This film and charge haven't been checked. In the method's main check, which it missed, singly charged ions' barriers in SiO₂ and As₂Se₃ were about a quarter too low. Six looser comparisons were from 56% too low to 31% too high, and four disputed or doubtful measurements were missed by factors of 2 to 9.", "known_errors": "Cells' barriers scatter by a median 21% of their mean. A missed chain leaves a barrier too high, and a missed site too low. Searched twice as hard from another seed, 11 barriers under 2.8 eV moved by a mean of 7% (37% at worst). Higher ones are usually too high: 11 moved by a mean of 12% (39% at worst), mostly downwards. The RPA, at r²SCAN's structures, differed from 113 full shells' barriers by a mean of 4%, and VASP's r²SCAN from 14 barriers by 1%. In cells four times as large, 9 barriers at charge +1 moved by a mean of 1.4%, and 3 other saddles weren't found again. Real films have rarer and deeper traps, and other defects, than a few small cells do.", "film_alone": {"atoms_in_a_cell": {"Ga": 42, "O": 63}, "density_g_per_cm3": 5.33, "r²SCAN_permittivity_at_Γ_as_a_median_of_three_cells": {"static": 11.27, "optical": 3.47}, "gap_at_Γ_eV": {"r²SCAN": 2.6, "r²SCAN+rVV10": 2.55, "PBEsol": 1.95, "HSE06": 3.78, "DD-PBE0": 4.93}}, "definitions": "A cell's barrier is the highest top on the lowest chain of hops found that takes the guest from its lowest site to a site at least 10 Å away, and counts from the lowest site. The search, in r²SCAN, pulled the guest from the low sites in many directions, ran elastic bands between some of them, converged the saddles that mattered, and relaxed to both sides of each. The other methods were run only at the first site and r²SCAN's one or two highest tops, so they can miss their own highest. It's that atom's own barrier, with no field and no other defect. The charge is the whole cell's, and the barrier has no correction for its images. The film's strain energy is that of its atoms as they stand, with the guest taken away, over the untouched film. Its lasting change compares the last site with the first, each emptied and relaxed. Two of the film's atoms count as bonded up to 0.33 Å over their covalent radii's sum, unless both are Si, Ge, B or P and they share two or more N, O or C neighbours. A bond is listed as broken or made only if their distance also changes by over 0.5 Å, and a metal's contacts with metals, Si or Ge aren't listed.", "this_charge's_mean_energy_over_the_stablest_at_mid-gap_eV": {"r²SCAN": 0.0, "HSE06": 0.0}, "methods_spread_percent_of_r²SCAN's": 14, "methods_agree_on_the_cells'_order": true, "rates": {"about": "log₁₀ of the rate a second of such a move, from each method's mean barrier, with an assumed prefactor of 10¹³ a second, no field, and the film and the charge unchanged. An error of 0.2 eV is 1.5 powers of ten at 400 °C.", "100 °C": {"r²SCAN": -57.6, "r²SCAN+rVV10": -57.2, "PBEsol": -51.6, "HSE06": -60.2, "DD-PBE0": -61.7, "r²SCAN's_slowest_and_fastest_cells": [-58.1, -57.3]}, "400 °C": {"r²SCAN": -26.2, "r²SCAN+rVV10": -25.9, "PBEsol": -22.8, "HSE06": -27.6, "DD-PBE0": -28.4, "r²SCAN's_slowest_and_fastest_cells": [-26.4, -26.0]}}, "by_cell": {"cell 1": {"search": "8 paths that a learned potential proposed, 269 pulls and 20 bands met 256 sites and 38 converged saddles, in 18,177 force calls, of which the last 1,567 gained little or nothing.", "r²SCAN": {"first_site": {"film's_bonds_changed": {"broken": {"Ga–O": 13}, "made": {"Ga–O": 11}}, "neighbours_Å": "O 1.83, O 1.86, O 1.89, O 1.99, O 2.06, O 2.46", "guest's_Bader_charge_e": 2.33, "cell's_moment_μB": 0, "film's_strain_energy_eV": 8.66, "atoms_within_3.6_Å_of_the_guest_xyz": "O 1.32 -0.60 1.11; O -1.48 -0.35 1.07; O 0.02 1.77 0.66; O -0.84 0.73 -1.65; O 1.09 -0.94 -1.46; O -1.23 -1.97 -0.82; Ga -1.78 1.55 1.40; Ga 0.44 -2.73 -1.17; Ga 0.22 0.23 -3.11; O 2.91 1.42 0.03; Ga 1.74 2.55 1.05; Ga -2.55 -1.92 0.72; Ga -2.67 0.93 -1.68; Ga 1.37 -2.27 2.03; Ga 2.92 -1.15 -1.30; O -2.98 1.70 -0.08; O 1.23 -3.23 0.40; Ga 3.14 0.03 1.52"}, "highest_top": {"distance_from_the_lowest_site_Å": 7.9, "film's_bonds_changed_since_then": {"broken": {"Ga–O": 25}, "made": {"Ga–O": 24}}, "neighbours_Å": "O 1.80, O 1.83, O 1.91, O 2.03, O 2.35, O 2.48", "guest's_Bader_charge_e": 2.31, "cell's_moment_μB": 0, "film's_strain_energy_eV": 12.45, "atoms_within_3.6_Å_of_the_guest_xyz": "O -1.15 1.36 0.26; O 0.77 -0.68 1.52; O 1.45 -0.49 -1.14; O -0.92 -0.82 -1.61; O -1.66 -1.04 1.30; O 1.14 2.20 0.11; Ga -2.20 0.75 1.68; Ga 1.40 -2.44 -0.62; O 0.02 -2.98 0.47; Ga 0.11 -0.04 -3.06; Ga -0.35 -2.18 2.21; Ga -0.50 3.12 0.44; O 0.58 1.74 -2.73; Ga 1.96 2.22 -1.50; O -0.96 1.29 3.08; Ga 2.43 -1.22 2.19; O 2.97 -1.85 0.35; Ga 3.41 -0.24 -0.86"}, "hops": [{"top_eV": 3.85, "top_is": "the highest point of a pull or a band, as no saddle converged", "neighbours_at_the_top_Å": "O 1.78, O 1.78, O 1.84, O 1.99, O 2.68", "next_site_eV": 1.96, "neighbours_there_Å": "O 1.79, O 1.85, O 1.87, O 1.96, O 2.04", "guest_moves_Å": 3.8, "film's_largest_move_Å": 2.5, "lesser_sites_passed": 8}, {"top_eV": 5.03, "top_is": "the highest point of a pull or a band, as no saddle converged", "neighbours_at_the_top_Å": "O 1.73, O 1.79, O 1.86, O 1.90, O 2.60, O 2.75", "next_site_eV": 2.04, "neighbours_there_Å": "O 1.74, O 1.85, O 1.89, O 2.00, O 2.01", "guest_moves_Å": 2.0, "film's_largest_move_Å": 2.4}, {"top_eV": 4.84, "top_is": "the highest point of a pull or a band, as no saddle converged", "neighbours_at_the_top_Å": "O 1.78, O 1.80, O 1.96, O 2.04, O 2.26, O 2.63", "next_site_eV": 3.43, "neighbours_there_Å": "O 1.83, O 1.84, O 1.89, O 1.94, O 2.05", "guest_moves_Å": 2.2, "film's_largest_move_Å": 1.1, "lesser_sites_passed": 1}, {"top_eV": 5.21, "neighbours_at_the_top_Å": "O 1.80, O 1.83, O 1.91, O 2.03, O 2.35, O 2.48", "next_site_eV": 2.37, "neighbours_there_Å": "O 1.85, O 1.88, O 1.92, O 1.94, O 2.10, O 2.27", "guest_moves_Å": 3.2, "film's_largest_move_Å": 1.7, "lesser_sites_passed": 2}, {"top_eV": 4.59, "top_is": "the highest point of a pull or a band, as no saddle converged", "neighbours_at_the_top_Å": "O 1.80, O 1.82, O 1.94, O 1.97, O 2.04, O 2.71", "next_site_eV": 2.9, "neighbours_there_Å": "O 1.76, O 1.87, O 1.97, O 1.97, O 1.99", "guest_moves_Å": 0.4, "film's_largest_move_Å": 1.3}, {"top_eV": 4.47, "neighbours_at_the_top_Å": "O 1.78, O 1.85, O 1.91, O 2.19, O 2.34, O 2.46", "next_site_eV": 3.92, "neighbours_there_Å": "O 1.75, O 1.86, O 1.91, O 2.00, O 2.07", "guest_moves_Å": 1.5, "film's_largest_move_Å": 0.8}], "film's_bonds_changed_at_the_end": {"broken": {"Ga–O": 32}, "made": {"Ga–O": 25}}, "lasting_change_in_the_film_eV": 2.73}}, "cell 2": {"search": "4 paths that a learned potential proposed, 580 pulls and 24 bands met 508 sites and 43 converged saddles, in 36,155 force calls, of which the last 390 gained little or nothing. It had gone on from a lower site that was found after it first ended.", "r²SCAN": {"lowest_site": {"film's_bonds_changed": {"broken": {"Ga–O": 34}, "made": {"Ga–O": 29}}, "neighbours_Å": "O 1.76, O 1.79, O 1.83, O 1.88", "guest's_Bader_charge_e": 2.26, "cell's_moment_μB": 0, "film's_strain_energy_eV": 7.92, "atoms_within_3.6_Å_of_the_guest_xyz": "O 0.52 1.67 0.15; O 0.40 -0.65 -1.62; O -1.79 0.13 0.32; O 0.50 -1.07 1.46; Ga 0.45 2.33 1.81; O -1.86 0.77 -2.45; Ga -2.81 1.36 -0.93; Ga 0.59 -2.57 -1.92; O 1.96 -2.60 -0.33; Ga 0.25 -0.51 3.24; Ga -1.98 -2.09 1.67; Ga -0.60 -0.28 -3.30; Ga -2.60 0.95 1.92; O -0.81 -3.18 -0.88; Ga 1.03 -3.00 1.26; O -0.21 1.30 3.19; O -1.89 -0.63 2.88"}, "highest_top": {"distance_from_the_lowest_site_Å": 7.6, "film's_bonds_changed_since_then": {"broken": {"Ga–O": 27}, "made": {"Ga–O": 29}}, "neighbours_Å": "O 1.84, O 1.85, O 1.86, O 2.01, O 2.34, O 2.75", "guest's_Bader_charge_e": 2.3, "cell's_moment_μB": 0, "film's_strain_energy_eV": 10.68, "atoms_within_3.6_Å_of_the_guest_xyz": "O 1.38 0.29 -1.18; O -0.50 -1.69 -0.54; O -1.45 0.44 1.08; O -0.15 1.98 -0.31; O 1.07 0.91 1.87; Ga -0.44 2.11 1.55; O -2.03 0.27 -1.84; Ga -1.64 -1.05 2.09; O 0.13 -1.57 2.43; Ga -1.22 -1.30 -2.30; Ga 1.19 2.19 -1.58; O 2.09 -2.19 0.11; Ga 2.73 -0.94 -1.16; O 0.33 -1.10 -3.24; Ga 2.73 1.74 1.39"}, "hops": [{"top_eV": 3.46, "top_is": "the highest point of a pull or a band, as no saddle converged", "neighbours_at_the_top_Å": "O 1.74, O 1.81, O 1.85, O 2.21, O 2.48, O 2.73", "next_site_eV": 1.5, "neighbours_there_Å": "O 1.75, O 1.83, O 1.85, O 1.85", "guest_moves_Å": 0.1, "film's_largest_move_Å": 1.8, "lesser_sites_passed": 1}, {"top_eV": 3.8, "top_is": "the highest point of a pull or a band, as no saddle converged", "neighbours_at_the_top_Å": "O 1.74, O 1.80, O 1.87, O 2.17, O 2.21, O 2.59", "next_site_eV": 0.78, "neighbours_there_Å": "O 1.74, O 1.77, O 1.92, O 2.06, O 2.23", "guest_moves_Å": 1.0, "film's_largest_move_Å": 1.5, "lesser_sites_passed": 5}, {"top_eV": 3.99, "top_is": "the highest point of a pull or a band, as no saddle converged", "neighbours_at_the_top_Å": "O 1.65, O 1.93, O 2.19, O 2.29, O 2.37, O 2.62", "next_site_eV": 1.24, "neighbours_there_Å": "O 1.71, O 1.85, O 1.93, O 1.96, O 2.69", "guest_moves_Å": 2.2, "film's_largest_move_Å": 1.7, "lesser_sites_passed": 6}, {"top_eV": 4.7, "top_is": "the highest point of a pull or a band, as no saddle converged", "neighbours_at_the_top_Å": "O 1.79, O 1.85, O 1.87, O 2.00, O 2.15, O 2.21", "next_site_eV": 2.51, "neighbours_there_Å": "O 1.75, O 1.78, O 1.85, O 1.91, O 2.77, O 2.86", "guest_moves_Å": 3.4, "film's_largest_move_Å": 2.2, "lesser_sites_passed": 8}, {"top_eV": 4.64, "top_is": "the highest point of a pull or a band, as no saddle converged", "neighbours_at_the_top_Å": "O 1.74, O 1.75, O 1.81, O 2.40, O 2.51", "next_site_eV": 0.88, "neighbours_there_Å": "O 1.81, O 1.86, O 1.89, O 2.01, O 2.21, O 2.36", "guest_moves_Å": 2.3, "film's_largest_move_Å": 2.5, "lesser_sites_passed": 3}, {"top_eV": 5.26, "neighbours_at_the_top_Å": "O 1.84, O 1.85, O 1.86, O 2.01, O 2.34, O 2.75", "next_site_eV": 2.25, "neighbours_there_Å": "O 1.74, O 1.89, O 1.91, O 1.94, O 2.10", "guest_moves_Å": 6.2, "film's_largest_move_Å": 1.8, "lesser_sites_passed": 9}], "film's_bonds_changed_at_the_end": {"broken": {"Ga–O": 27}, "made": {"Ga–O": 30}}, "lasting_change_in_the_film_eV": -0.36}}}, "doubts": ["Some of these results are doubtful; see the notes after them."], "notes_on_the_results": {"doubts": ["In cell 1 the guest leaves the film damaged, so a lower way probably exists, which may be a collective one.", "The search in cell 1 was still finding lower chains or sites near its end.", "The search in cell 2 was still finding lower chains or sites near its end."]}, "run_times": ["further relaxations at one charge, in r²SCAN at the searches' cutoff, in our DFT code, 2 runs (106 atoms): 77 to 81 s each on one H100.", "a stretch of the search for hops, in r²SCAN at the searches' cutoff, in our DFT code, 6 runs (106 atoms): 361 to 1,498 s each on one H100.", "searches for saddles and their ends with a learned potential, and not DFT, 6 runs (106 atoms): 475 to 806 s each on one shared H100.", "saddles from proposed paths, in r²SCAN at the searches' cutoff, in our DFT code, 2 runs (106 atoms): 83 to 157 s each on one H100.", "single points in r²SCAN, with the search for lower states, in our DFT code, 9 runs (105 to 106 atoms): 114 to 1,011 s each on 8 vCPUs (AMD EPYC 9755).", "single points in r²SCAN, then r²SCAN+rVV10, then PBEsol, with the search for lower states, in our DFT code, 5 runs (106 atoms): 106 to 146 s each on 8 vCPUs (AMD EPYC 9755).", "single points in HSE06, then DD-PBE0, with the search for lower states, in our DFT code, 5 runs (106 atoms): 15 to 21 s each on one H100.", "relaxations of the film with the guest taken out, in r²SCAN at the searches' cutoff, in our DFT code, 3 runs (105 atoms): 457 to 801 s each on 4 vCPUs (AMD EPYC 9755).", "single point with r²SCAN, then the RPA, in our DFT code, 3 runs (106 atoms): 35 to 42 s each on one H100.", "bands that could complete a lower chain, in r²SCAN at the searches' cutoff, in our DFT code (106 atoms): 57 s on one H100."]}